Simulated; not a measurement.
{"material": "amorphous SiO₂/largely crystalline HfO₂ with an oxide layer of 75% Nb and 25% Ca", "family": "dipole layers between amorphous silica and largely crystalline hafnia", "design": {"dopant": "Ca", "codopant": "Nb", "share": 75}, "added_cations_1e14_per_cm2": {"Ca": 1.81, "Nb": 5.44}, "method": "Learned potentials made this structure. NEP89 quenched the two films, and PET-MAD relaxed them, and then, with every mass set to 25 u, melted the middle of the stack at 5000 K, held it at 3200 K for 4.5 ps, cooled it to 1400 K in 9 ps and then to 100 K, and relaxed it. r²SCAN at 500 eV (PAW, Γ point, dipole correction) then relaxed it for up to 12 steps, towards 0.12 eV/Å. Atoms tagged 0 stayed where the potentials put them, and those tagged 2 moved as one body. The undoped stacks' and crystalline oxides' values were calculated beforehand in the DFT code, with the same PAW files. A threshold shift is the vacuum step of a blank, which is the same stack with a layer of HfO₂, less this stack's.", "check_against_measurements": "This method missed its check: for six elements, differences between mean shifts were 0.32 V off, where 0.25 was allowed and predicting no change gives 0.44. That supports a large change's direction, and not its size. The other quantities are unchecked. No measured shift was compared for Ca. No measured shift was compared for Nb.", "limits": "There is no silicon channel, gate metal or fixed charge, and the layer was put at the interface by hand. The potentials have no explicit long-range electrostatics. PET-MAD's energies favour large dipoles more than r²SCAN's do, so it probably exaggerates differences between layers. The slab's free faces can set its gap. The melt's height is fixed by an assumed volume for each oxide, which the added thickness mostly repeats.", "note": "This is one small glass. Its step scatters from glass to glass by 0.6 to 1.2 V, depending on the layer, so only the mean of many is a prediction. A state's shares are as the DFT code divides it among the atoms, and another division would give other shares.", "zero_of_the_shifts": "The blank only adds HfO₂ to HfO₂, which should shift nothing, yet its vacuum step lies 0.26 ± 0.05 V from that of the stack with no layer, for an unknown cause. So the zero of these shifts is unsure by about that much, and those from the blank were mostly more negative than the measured ones.", "threshold_shift_of_all_cells_V": {"mean": -0.289, "standard_error": 0.073, "cells": 126, "mean_from_the_stack_with_no_layer": -0.029}, "r2SCAN": {"vacuum_step_hafnia_less_silica_eV": -1.822, "slab_gap_eV": 2.808, "highest_filled_state_shares": {"O": 0.94, "Si": 0.04, "Hf": 0.0, "Nb": 0.0, "Ca": 0.02}, "lowest_empty_state_shares": {"O": 0.32, "Si": 0.0, "Hf": 0.03, "Nb": 0.64, "Ca": 0.0}, "threshold_shift_V": 0.147, "largest_force_left_eV_per_angstrom": 0.077, "dopants": {"Ca": {"effective_coordination_number": 4.97, "oxygen_bond_angstrom": 2.35, "share_of_its_oxygens_on_Si": 0.45, "share_of_its_oxygens_on_Hf": 0.27}, "Nb": {"effective_coordination_number": 5.04, "oxygen_bond_angstrom": 1.95, "share_of_its_oxygens_on_Si": 0.36, "share_of_its_oxygens_on_Hf": 0.36}}, "Si_O_Si_bridges": 42, "oxygens_on_one_Si": 12, "O_O_bonds": 0}, "structure_from_the_learned_potentials": {"cell_angstrom": [10.5, 10.5, 30.0], "elements": "O O O Si O O O Si Si Si O O O O Si O O O O O O O O O O Si Si O O O Si Si O Si O O Si O O O Si Si Si O Si O O Si O O O O O O O O Si O Si O O Si Si O Si O Si Si O Si O O O Hf O O Hf O O Hf O O O Hf O O Hf Hf Hf O O Hf Hf O O O Hf Hf O O O O O O O Hf O Hf Hf Hf O O O O O O O Hf O O Hf O O Hf O Hf O O O Hf Hf O Hf O O O O O O O O Hf Hf O Nb O O O Ca O O Nb O O O O O Nb O O O O Nb Ca O O Nb Nb O", "tags": "1001110110101101100000101001101011100010000010100111001000101100001101112212211111121222211122112122221221111212122211112211211111112121122221211111111111111111111111111", "positions_angstrom": [[6.675, 9.786, 12.722], [8.244, 7.063, 5.346], [1.873, 1.411, 7.165], [3.572, 5.488, 11.052], [6.142, 5.689, 13.895], [2.351, 6.249, 10.352], [1.326, 9.439, 7.434], [6.357, 4.969, 10.405], [9.737, 2.583, 9.807], [7.905, 9.722, 8.642], [0.85, 7.931, 14.963], [9.821, 8.393, 6.624], [10.173, 6.857, 17.168], [3.885, 6.078, 12.538], [4.308, 3.884, 6.555], [2.427, 0.742, 11.893], [5.883, 3.431, 10.066], [9.495, 9.501, 8.971], [7.973, 9.884, 5.431], [5.726, 4.216, 5.831], [7.394, 2.097, 5.698], [3.8, 10.243, 7.66], [6.209, 3.016, 13.376], [7.485, 3.846, 7.748], [7.283, 5.825, 9.407], [7.238, 3.66, 6.135], [0.405, 1.994, 6.915], [0.685, 2.707, 10.609], [7.204, 4.854, 11.773], [1.698, 5.361, 7.901], [5.28, 6.81, 13.0], [2.68, 9.256, 8.282], [3.398, 3.875, 10.751], [2.885, 9.786, 11.339], [8.763, 1.591, 10.538], [7.784, 0.582, 7.761], [1.443, 4.853, 6.371], [3.001, 4.612, 5.86], [4.361, 1.272, 14.082], [8.394, 4.509, 5.356], [8.338, 4.94, 8.606], [3.43, 1.327, 7.555], [1.965, 6.646, 8.84], [0.536, 7.417, 8.898], [6.061, 9.107, 11.365], [4.382, 4.26, 8.158], [9.251, 4.147, 9.663], [0.031, 8.687, 8.027], [7.431, 8.528, 7.603], [2.336, 9.627, 9.828], [4.497, 9.546, 11.226], [6.107, 7.502, 11.752], [0.649, 3.451, 6.278], [0.347, 5.81, 5.568], [7.0, 9.534, 10.055], [4.195, 2.248, 6.468], [9.213, 5.822, 5.883], [9.158, 5.789, 7.51], [5.045, 2.695, 14.439], [9.852, 1.128, 6.034], [7.985, 7.729, 15.093], [7.054, 4.412, 13.302], [8.248, 0.815, 6.207], [3.086, 7.684, 8.222], [8.273, 8.459, 6.188], [10.147, 2.132, 8.31], [1.376, 8.944, 13.719], [4.358, 3.332, 9.502], [3.798, 1.894, 9.027], [2.996, 0.85, 14.888], [2.138, 8.653, 12.309], [3.947, 3.896, 14.248], [9.191, 1.156, 22.378], [5.267, 9.993, 23.079], [8.554, 7.772, 19.102], [3.993, 2.85, 24.276], [5.466, 6.313, 22.766], [10.471, 9.949, 20.275], [9.606, 8.009, 21.813], [9.185, 3.418, 20.114], [7.334, 9.943, 18.958], [9.698, 3.919, 18.156], [7.792, 5.013, 16.658], [2.887, 7.876, 24.023], [10.345, 9.459, 13.463], [1.099, 4.526, 22.583], [5.36, 2.78, 22.736], [7.82, 1.113, 23.914], [0.429, 6.522, 22.566], [5.027, 0.696, 18.477], [0.39, 3.755, 15.872], [8.882, 3.537, 15.975], [2.646, 4.529, 23.886], [3.448, 9.831, 24.471], [8.987, 3.92, 22.064], [7.187, 7.183, 21.649], [0.028, 2.724, 22.843], [6.268, 0.802, 20.092], [6.066, 8.262, 23.568], [6.915, 6.101, 24.263], [3.853, 4.433, 22.24], [6.381, 4.499, 22.359], [4.818, 4.212, 18.232], [8.781, 9.634, 23.876], [1.192, 8.471, 23.113], [8.905, 0.545, 18.084], [5.754, 10.381, 15.788], [4.278, 2.362, 17.58], [5.611, 4.701, 19.935], [8.042, 7.735, 23.438], [4.68, 8.477, 18.849], [9.189, 2.783, 24.396], [2.618, 2.363, 18.926], [1.516, 2.859, 24.448], [1.617, 6.285, 24.327], [1.171, 0.867, 22.908], [1.444, 4.123, 13.041], [1.485, 0.96, 19.857], [5.499, 2.828, 15.984], [4.914, 6.507, 20.613], [10.278, 9.963, 22.314], [3.92, 7.903, 22.364], [3.399, 0.655, 16.473], [3.264, 8.09, 20.354], [6.204, 0.17, 24.654], [6.627, 8.027, 19.824], [5.732, 9.554, 21.03], [9.702, 9.578, 16.902], [2.342, 5.853, 15.491], [10.466, 7.728, 19.777], [8.511, 5.849, 18.359], [5.795, 8.101, 16.451], [7.953, 4.427, 23.761], [9.942, 5.766, 19.977], [6.484, 1.052, 22.349], [1.681, 7.973, 18.656], [8.161, 1.735, 19.695], [6.714, 2.866, 24.244], [9.345, 6.159, 23.774], [3.87, 1.054, 22.4], [4.072, 6.141, 24.285], [1.214, 3.449, 17.802], [2.746, 1.25, 24.047], [0.452, 2.473, 20.757], [9.482, 8.818, 15.236], [2.709, 9.96, 20.357], [6.501, 6.376, 18.594], [1.595, 7.084, 20.961], [5.645, 5.688, 16.496], [10.26, 1.776, 13.004], [1.972, 2.016, 14.428], [1.538, 6.942, 16.966], [8.381, 4.108, 14.132], [1.771, 5.379, 17.982], [8.359, 1.774, 16.698], [5.046, 8.045, 13.998], [5.5, 2.7, 20.535], [6.52, 9.126, 14.736], [2.384, 9.941, 14.466], [0.297, 1.391, 18.266], [2.758, 3.273, 16.531], [7.566, 4.47, 19.661], [2.147, 4.125, 14.779], [8.682, 0.38, 12.326], [4.969, 5.798, 10.308], [8.239, 10.16, 14.682], [1.278, 2.286, 12.325], [4.542, 9.353, 17.14], [3.108, 8.335, 16.633]]}, "structure_after_r2SCAN": {"cell_angstrom": [10.5, 10.5, 30.0], "elements": "O O O Si O O O Si Si Si O O O O Si O O O O O O O O O O Si Si O O O Si Si O Si O O Si O O O Si Si Si O Si O O Si O O O O O O O O Si O Si O O Si Si O Si O Si Si O Si O O O Hf O O Hf O O Hf O O O Hf O O Hf Hf Hf O O Hf Hf O O O Hf Hf O O O O O O O Hf O Hf Hf Hf O O O O O O O Hf O O Hf O O Hf O Hf O O O Hf Hf O Hf O O O O O O O O Hf Hf O Nb O O O Ca O O Nb O O O O O Nb O O O O Nb Ca O O Nb Nb O", "tags": "1001110110101101100000101001101011100010000010100111001000101100001101112212211111121222211122112122221221111212122211112211211111112121122221211111111111111111111111111", "positions_angstrom": [[6.858, 9.969, 12.708], [8.244, 7.063, 5.346], [1.873, 1.411, 7.165], [3.602, 5.582, 11.114], [6.348, 5.875, 13.768], [2.372, 6.274, 10.358], [1.326, 9.439, 7.434], [6.366, 5.033, 10.355], [9.825, 2.662, 9.799], [7.905, 9.722, 8.642], [1.149, 8.347, 14.942], [9.821, 8.393, 6.624], [10.451, 7.539, 16.971], [3.967, 6.324, 12.544], [4.308, 3.884, 6.555], [2.529, 1.047, 11.784], [5.887, 3.482, 10.082], [9.495, 9.501, 8.971], [7.973, 9.884, 5.431], [5.726, 4.216, 5.831], [7.394, 2.097, 5.698], [3.8, 10.243, 7.66], [6.565, 3.204, 13.333], [7.485, 3.846, 7.748], [7.242, 5.864, 9.299], [7.238, 3.66, 6.135], [0.405, 1.994, 6.915], [0.81, 2.927, 10.491], [7.342, 5.002, 11.635], [1.698, 5.361, 7.901], [5.402, 7.011, 12.999], [2.68, 9.256, 8.282], [3.451, 3.938, 10.798], [2.997, 10.074, 11.292], [8.919, 1.681, 10.62], [7.784, 0.582, 7.761], [1.443, 4.853, 6.371], [3.001, 4.612, 5.86], [4.51, 1.674, 13.932], [8.394, 4.509, 5.356], [8.338, 4.94, 8.606], [3.43, 1.327, 7.555], [1.965, 6.646, 8.84], [0.536, 7.417, 8.898], [6.142, 9.334, 11.369], [4.382, 4.26, 8.158], [9.262, 4.197, 9.667], [0.031, 8.687, 8.027], [7.431, 8.528, 7.603], [2.421, 9.7, 9.829], [4.615, 9.883, 11.264], [6.11, 7.735, 11.721], [0.649, 3.451, 6.278], [0.347, 5.81, 5.568], [7.008, 9.648, 10.019], [4.195, 2.248, 6.468], [9.213, 5.822, 5.883], [9.158, 5.789, 7.51], [5.313, 3.018, 14.329], [9.852, 1.128, 6.034], [8.263, 8.075, 15.156], [7.309, 4.655, 13.187], [8.248, 0.815, 6.207], [3.086, 7.684, 8.222], [8.273, 8.459, 6.188], [10.147, 2.132, 8.31], [1.555, 9.4, 13.714], [4.363, 3.344, 9.511], [3.798, 1.894, 9.027], [3.171, 1.349, 14.812], [2.293, 8.992, 12.342], [4.252, 4.24, 14.079], [9.417, 1.942, 22.185], [5.494, 10.779, 22.886], [8.806, 8.478, 18.884], [4.22, 3.636, 24.084], [5.693, 7.099, 22.573], [10.706, 10.732, 20.065], [9.83, 8.798, 21.612], [9.479, 4.199, 19.932], [7.667, 10.666, 18.845], [10.007, 4.637, 17.975], [8.035, 5.609, 16.509], [3.113, 8.662, 23.83], [10.493, 9.857, 13.567], [1.325, 5.312, 22.391], [5.587, 3.566, 22.543], [8.047, 1.899, 23.722], [0.656, 7.308, 22.373], [5.362, 1.367, 18.316], [0.709, 4.396, 15.7], [9.2, 4.162, 15.873], [2.873, 5.315, 23.693], [3.674, 10.617, 24.279], [9.221, 4.706, 21.875], [7.42, 7.939, 21.459], [0.255, 3.51, 22.65], [6.6, 1.567, 19.93], [6.292, 9.048, 23.375], [7.142, 6.887, 24.071], [4.079, 5.219, 22.048], [6.608, 5.285, 22.166], [5.143, 4.918, 17.99], [9.007, 10.42, 23.684], [1.419, 9.257, 22.921], [9.283, 1.206, 18.014], [5.847, 10.847, 15.498], [4.584, 3.045, 17.487], [5.882, 5.459, 19.717], [8.268, 8.521, 23.245], [4.957, 9.221, 18.741], [9.416, 3.569, 24.203], [2.937, 3.08, 18.825], [1.742, 3.645, 24.256], [1.844, 7.07, 24.134], [1.397, 1.653, 22.715], [1.758, 4.557, 12.849], [1.806, 1.72, 19.767], [5.763, 3.177, 15.862], [5.13, 7.242, 20.432], [10.504, 10.749, 22.122], [4.147, 8.689, 22.172], [3.599, 1.205, 16.401], [3.503, 8.773, 20.165], [6.431, 0.956, 24.461], [6.898, 8.786, 19.638], [6.059, 10.326, 20.873], [10.05, 10.175, 16.895], [2.736, 6.36, 15.353], [10.713, 8.473, 19.539], [8.747, 6.549, 18.158], [6.195, 8.772, 16.531], [8.179, 5.213, 23.569], [10.185, 6.502, 19.771], [6.71, 1.838, 22.157], [1.963, 8.63, 18.445], [8.476, 2.488, 19.52], [6.941, 3.652, 24.052], [9.572, 6.945, 23.581], [4.097, 1.84, 22.208], [4.298, 6.927, 24.092], [1.513, 4.084, 17.633], [2.972, 2.035, 23.854], [0.724, 3.255, 20.592], [9.765, 9.159, 15.37], [2.952, 10.647, 20.192], [6.751, 7.069, 18.465], [1.801, 7.842, 20.772], [5.92, 6.453, 16.272], [10.499, 2.218, 12.957], [2.177, 2.534, 14.359], [1.904, 7.529, 16.786], [8.677, 4.519, 13.985], [2.073, 6.016, 17.858], [8.748, 2.389, 16.579], [5.35, 8.116, 14.172], [5.763, 3.451, 20.321], [6.787, 9.476, 14.719], [2.514, 10.451, 14.437], [0.662, 2.102, 18.13], [3.06, 3.852, 16.389], [7.829, 5.165, 19.462], [2.479, 4.64, 14.599], [8.793, 0.835, 12.569], [4.992, 5.871, 10.346], [8.42, 10.503, 14.811], [1.494, 2.68, 12.2], [4.795, 10.034, 17.009], [3.489, 8.833, 16.478]]}, "run_times": ["melt and quench of 2 cells with the learned potential PET-MAD, 64 runs (169 atoms): 3,051 to 6,367 s each on 4 vCPUs (AMD EPYC).", "r²SCAN relaxation, 128 runs (169 atoms): 98 to 828 s each on 16 vCPUs (AMD EPYC, Intel Xeon).", "HSE06 single point, 3 runs (169 atoms): 492 to 898 s each on 16 vCPUs (AMD EPYC, Intel Xeon)."]}